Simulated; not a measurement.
{"material": "amorphous Al₃₉B₂₂Ca₂₀Si₁₉ oxide", "nominal_atomic_percent": {"Al": 15.63, "B": 8.82, "Ca": 8.02, "O": 59.92, "Si": 7.62}, "how_its_cells_were_made": "The learned potential PET-MAD-S 1.6 cooled 6 melts of about 98 atoms (starting temperature 3300 to 4400 K) at 91 to 120 K/ps, with its pressure corrected to DFT's, to 45% of their starting temperature, and then to 300 K in a few ps. VASP, in r²SCAN+rVV10 without spin, then relaxed each glass's atoms and volume at 0 K. Springs kept the hot anions from pairing. So fast a quench leaves more disorder than a real glass has, and the composition may really crystallise or unmix.", "cell": "Number 5 of 6. One cell's values scatter about the glass's.", "atoms_in_the_cell": {"Al": 16, "B": 8, "Ca": 8, "O": 60, "Si": 8}, "structure": {"method": "A learned potential's quench, last relaxed in r²SCAN+rVV10 by our DFT code.", "cubic_cell_side_angstrom": 10.93, "positions_angstrom": {"Al": [[5.16, 6.29, 6.98], [8.58, 0.28, 0.84], [9.48, 9.43, 9.49], [6.35, 9.43, 2.36], [10.57, 6.56, 10.28], [10.11, 2.57, 5.22], [6.68, 6.5, 0.23], [1.4, 4.11, 5.84], [0.37, 9.95, 2.36], [8.3, 4.76, 8.94], [5.18, 9.09, 10.53], [7.77, 1.34, 3.47], [0.94, 4.55, 0.81], [0.53, 4.21, 8.86], [2.61, 7.59, 9.07], [3.39, 6.0, 4.7]], "B": [[7.17, 8.43, 4.76], [2.7, 5.42, 7.39], [2.35, 8.45, 3.49], [7.97, 3.67, 3.64], [7.52, 2.23, 10.03], [6.41, 10.85, 4.82], [5.26, 1.4, 6.46], [0.89, 9.62, 4.97]], "Ca": [[4.92, 4.15, 10.2], [4.38, 9.29, 6.36], [8.99, 10.06, 6.11], [8.74, 5.69, 5.82], [1.59, 1.68, 10.39], [8.8, 3.89, 1.03], [3.29, 7.24, 1.2], [6.18, 5.86, 3.19]], "O": [[7.77, 9.56, 1.19], [6.36, 10.92, 3.3], [8.54, 2.78, 4.53], [0.03, 10.08, 4.08], [6.49, 9.49, 5.4], [5.2, 0.5, 5.42], [1.74, 2.46, 6.35], [7.5, 1.48, 0.23], [1.43, 0.33, 7.96], [9.03, 0.78, 2.41], [9.68, 10.76, 10.52], [10.48, 5.57, 0.78], [6.32, 2.25, 9.28], [1.8, 4.85, 4.23], [5.43, 4.77, 8.03], [5.22, 5.92, 0.93], [0.32, 2.51, 8.58], [0.22, 2.11, 3.93], [2.98, 7.26, 3.48], [6.28, 5.3, 5.8], [2.45, 2.68, 2.7], [7.29, 5.08, 10.39], [0.42, 9.53, 6.26], [10.12, 8.74, 1.92], [10.06, 5.25, 9.12], [6.65, 8.12, 3.52], [8.54, 3.07, 9.76], [8.15, 9.19, 8.32], [8.01, 6.5, 8.2], [5.84, 7.83, 7.6], [4.33, 7.12, 5.66], [7.88, 6.97, 1.44], [8.21, 4.98, 3.6], [0.01, 9.12, 8.67], [10.29, 1.27, 6.44], [7.64, 0.58, 5.1], [1.4, 5.03, 7.56], [8.26, 7.91, 5.33], [4.75, 0.93, 7.64], [5.79, 2.65, 6.3], [3.18, 4.91, 6.21], [2.36, 5.08, 1.67], [1.86, 8.95, 2.34], [7.91, 4.0, 7.35], [4.17, 4.8, 3.58], [3.41, 6.28, 8.14], [10.57, 4.15, 5.81], [2.47, 8.83, 7.79], [2.17, 9.12, 4.73], [9.39, 7.93, 10.52], [0.99, 0.59, 1.76], [6.56, 7.92, 10.04], [1.59, 4.03, 10.22], [5.38, 10.65, 9.82], [3.76, 8.22, 10.14], [3.83, 1.99, 9.97], [7.22, 2.98, 2.71], [5.09, 8.96, 1.33], [0.22, 3.03, 1.4], [1.3, 6.98, 10.0]], "Si": [[6.37, 4.05, 6.88], [7.2, 7.85, 8.47], [8.83, 8.24, 1.15], [5.03, 1.17, 9.26], [2.74, 4.25, 3.0], [0.7, 1.65, 7.27], [0.9, 2.03, 2.52], [1.12, 9.68, 7.71]]}}, "density": {"method": "The volume that VASP's r²SCAN+rVV10 gave after the learned potential's quench.", "known_error": "It was 4% from the measured density (root mean square) in 45 oxide glasses and dense films.", "g_per_cm3": 2.57}, "thermal_conductivity": {"method": "Calculated by the harmonic theory of Allen and Feldman, in r²SCAN+rVV10 without spin, by our plane-wave PAW DFT code. That relaxed the cell's atoms again at its volume, to 0.003 eV/Å, and found its force constants by perturbation theory, at 500 eV and Γ. They were interpolated to 4×4×4 wavevectors, with the long-ranged forces of the Born charges. A mode's diffusivity sums its couplings to the others by the heat flux, and we gave that sum's delta function a Gaussian's standard deviation of 1.4 meV, which is four spacings of the lower half of the modes. The modes have Bose–Einstein statistics, and the structure is frozen at every temperature. Anharmonicity, the long free paths of sound waves, any electrons' heat and a film's interfaces are left out.", "known_error": "It usually reads low, and it failed its check on films. For about 55 bulk oxide glasses at room temperature, it gave a median 0.8 of the measured value, and 0.65 to 1.1 for eight in ten. About a quarter of those were measured as diffusivities, which we multiplied by our own heat capacities. For 19 oxide and nitride films the median was 0.8 too, but that range was 0.5 to 1.6, and it predicted the changes between one laboratory's films no better than assuming none. In–Zn and In–Ga–Zn oxides read 0.45 to 0.75, and no oxide of Hf or Zr could be checked. Other temperatures are nearly unchecked, and the cold values can be much lower still, as Si₃N₄'s was at 100 K.", "at_300_k_w_per_m_k": 0.784, "along_x_y_and_z_at_300_k_w_per_m_k": [0.648, 0.873, 0.833], "by_temperature_w_per_m_k": {"100 K": 0.394, "150 K": 0.549, "200 K": 0.655, "250 K": 0.73, "300 K": 0.784, "400 K": 0.856, "500 K": 0.898, "600 K": 0.925}}, "dielectric_response": {"method": "Perturbation theory in r²SCAN+rVV10 by our DFT code, on a shifted 2×2×2 mesh, with the ions' part from the harmonic modes at Γ. One soft mode can dominate that part in a cell.", "known_error": "These weren't themselves checked against measurements. In 356 oxide cells both constants were a median 2% above those of a method in VASP, whose static constant erred by about 25% against measured oxides. That one was 1.6 to 1.8 times too high for five of nine films with much La or Zr, and only 0.4 to 0.6 of the four highest measured constants, those of Nb₂O₅, SrTa₂O₆, LaLuO₃ and a bismuth borate.", "electronic_dielectric_constant": 2.49, "static_dielectric_constant": 7.4, "mean_born_charges_e": {"Al": 2.62, "B": 2.03, "Ca": 2.36, "O": -1.69, "Si": 3.06}}, "run_times": ["r²SCAN+rVV10 relaxation, perturbation theory with a field and Allen–Feldman sums in our DFT code (100 atoms): 389 s on 16 vCPUs (AMD EPYC)."]}